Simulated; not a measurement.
{"formula": "C12H11NO3", "space_group": "P-1", "property": "spin–orbit splittings at the band edges", "method": {"name": "r²SCAN with spin–orbit coupling", "program": "dft", "known_error": "In our tests on 11 semiconductors with no atom heavier than tellurium, r²SCAN's split-off energies were typically 5% under the measured ones (in Carrier and Wei, arXiv:cond-mat/0403409), while its gaps are usually too narrow, and its spin splittings have had only one test against measurement (Sakano et al., arXiv:1205.3005)."}, "notes": ["The bands, and so the gap, were made self-consistent with spin–orbit coupling, with no atom moved.", "The crystal has an inversion, which with time reversal keeps every level twofold, so no band's spins are split.", "Coordinates of k are in the reciprocal axes of the conventional cell.", "The remaining notes are on the crystal's structure and ground state.", "In a crystal of molecules, the gap in r²SCAN+rVV10 was typically 35 to 45% narrower than by G₀W₀ in our tests."], "caution": "The crystal's structure or ground state is in some doubt; see the notes after the results.", "structure": {"cell": {"a": 3.877, "b": 10.827, "c": 11.909, "alpha": 105.19, "beta": 87.94, "gamma": 95.24}, "sites": [["C", "2i", -0.0087, 0.2677, 0.4867], ["C", "2i", 0.0587, 0.9437, 0.6474], ["C", "2i", 0.1292, 0.862, 0.5395], ["C", "2i", 0.134, 0.1081, 0.273], ["C", "2i", 0.1886, 0.3451, 0.0471], ["C", "2i", 0.1865, 0.3191, 0.4066], ["C", "2i", 0.2562, 0.2374, 0.299], ["C", "2i", 0.2541, 0.0443, 0.155], ["C", "2i", 0.3616, 0.3667, 0.1461], ["C", "2i", 0.4671, 0.2613, 0.1962], ["C", "2i", 0.4905, 0.4973, 0.2132], ["C", "2i", 0.5418, 0.7182, 0.2277], ["H", "2i", 0.0623, 0.6694, 0.4287], ["H", "2i", 0.1058, 0.2486, -0.0027], ["H", "2i", 0.1494, 0.0447, 0.6694], ["H", "2i", 0.1302, 0.4243, 0.0134], ["H", "2i", 0.2804, 0.8994, 0.4754], ["H", "2i", 0.2815, 0.4196, 0.4286], ["H", "2i", 0.1777, 0.2764, 0.7847], ["H", "2i", 0.2641, 0.7121, 0.7759], ["H", "2i", 0.4283, 0.7835, 0.1868], ["H", "2i", 0.4822, 0.7396, 0.3206], ["H", "2i", 0.436, 0.884, 0.9652], ["O", "2i", 0.2043, 0.9291, 0.1031], ["O", "2i", 0.3269, 0.483, 0.702], ["O", "2i", 0.3943, 0.5914, 0.1701], ["N", "2i", 0.4367, 0.1359, 0.114]], "relaxed_in": "r²SCAN+rVV10", "starting_structure": "a measured one from the Crystallography Open Database"}, "values": {"r²SCAN_gap_without_the_coupling_eV": 3.36, "r²SCAN_gap_with_the_coupling_eV": 3.36, "valence_top_at": "zone-boundary point k = (0.5, 0, 0.5)", "conduction_bottom_at": "zone-boundary point k = (0, 0.5, 0)", "valence_spin_splitting_meV": 0, "valence_spin_splitting_coefficient_α_eV_Å": 0, "conduction_spin_splitting_meV": 0, "conduction_spin_splitting_coefficient_α_eV_Å": 0}, "ground_state": {"method": "r²SCAN+rVV10", "program": "dft", "energy_above_hull_meV_per_atom": 204, "magnetic_order": "none"}, "notes_on_the_results": {"notes": ["Without the coupling, neither edge is a threefold level that lies clear of the other bands, so no split-off energy is given.", "The remaining notes are on the crystal's structure and ground state.", "Its volume ends 9% smaller and its cell's a ends 7% shorter than in the measured structure from which it began. The calculation leaves out thermal and zero-point expansion."]}, "run_times": {"this_property": ["r²SCAN single point, 2 runs (54 atoms): 6 s (20 k-points) and 16 s (90 k-points) on 16 vCPUs (AMD EPYC).", "r²SCAN single point with band energies, 2 runs (54 atoms, 20 k-points): 13 s (bands at 59 k-points) and 22 s (bands at 114 k-points) on 16 vCPUs (AMD EPYC).", "r²SCAN+SOC single point with band energies (54 atoms, 20 k-points, with a search for the band edges over many further k-points): 40 s on 16 vCPUs (Intel Xeon).", "Together these used 26 vCPU-minutes."]}}